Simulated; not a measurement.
{"formula": "Pd3Ge", "space_group": "Cmcm", "property": "relaxed structure and formation energy", "method": {"name": "r²SCAN", "program": "dft", "known_error": "On alloys and other crystals with few anions or none in our tests, it missed measured formation enthalpies by 0.05 eV per atom and volumes by 1.5% on average. Its competing phases and elements may have used any of our builds. Put on one zero, their energies agreed within 0.13 meV per atom in nine of ten, but about one magnetic run in fifty ended in another state."}, "notes": ["A learned potential took the relaxation's first steps, and DFT finished it. No distortion of lower symmetry was looked for, except any that an order of spins or orbitals brings, so the crystal may be unstable against one.", "The hull is built from a list of measured and predicted phases of these elements, in the same method. Most of those were relaxed by a learned potential and then loosely by DFT, which in a few left the potential's cell as it was.", "In our tests the cohesive energies of 22 transition metals missed by 0.4 eV per atom on average, and a compound carries its elements' errors in proportion.", "The states at the Fermi level are averaged over about 0.1 eV.", "A label such as Pd1 counts that element's sites, in the structure's order.", "The formation energy is relative to fcc Pd (ferromagnetic in r²SCAN, unlike the real metal; the moments lower that metal by about 10 meV per Pd atom) and diamond Ge."], "structure": {"cell": {"a": 3.026, "b": 10.401, "c": 7.607}, "sites": [["Pd", "4c", 0, 0.0452, 0.25], ["Pd", "8f", 0, 0.3662, 0.0523], ["Ge", "4c", 0, 0.7386, 0.25]], "relaxed_in": "r²SCAN", "before_relaxation": {"source": "a calculated one from the Alexandria database", "space_group": "Cmcm", "cell": {"a": 3.012, "b": 10.581, "c": 7.71}, "sites": [["Pd", "4c", 0, 0.0444, 0.25], ["Pd", "8f", 0, 0.3665, 0.0512], ["Ge", "4c", 0, 0.7383, 0.25]]}}, "values": {"formation_energy_eV_per_atom": -0.406, "energy_above_hull_meV_per_atom": 33, "cohesive_energy_eV_per_atom": 4.45, "band_gap_eV": 0.0, "states_at_fermi_level_per_eV_per_atom": 0.46, "unenhanced_sommerfeld_coefficient_mJ_per_K2_per_mol_of_atoms": 1.07, "density_g_per_cm3": 10.87, "volume_Å3_per_atom": 14.97, "magnetic_order": "none", "dimensions_of_bonding": 3, "is_polar": false, "nearest_neighbours_Å": {"Pd–Ge": 2.51}, "neighbours": {"Pd1": "2 Ge at 2.52 Å (74° apart) and 10 Pd (4 at 2.83, 4 at 2.90 and 2 at 3.03 Å)", "Pd2": "3 Ge (2 at 2.51 and 1 at 2.55 Å) and 10 Pd at 2.83 to 3.03 Å", "Ge": "8 Pd (4 at 2.51, 2 at 2.52 and 2 at 2.55 Å)"}, "shortest_distances_of_other_pairs_Å": {"Ge–Ge": 3.03}, "lowest_mixture_of_other_formulas": [{"formula": "Pd21Ge8", "space_group": "I4_1/a", "share_of_atoms": 0.763, "formation_energy_eV_per_atom": -0.468, "structure_is_from": "the Materials Project"}, {"formula": "Pd5Ge", "space_group": "C2/m", "share_of_atoms": 0.237, "formation_energy_eV_per_atom": -0.31, "structure_is_from": "the Materials Project"}], "energy_above_that_mixture_meV_per_atom": 25}, "notes_on_the_results": {"notes": ["The crystal lies 33 meV per atom above another structure of this formula, one built by analogy with a form of Pd₃Si, in space group Pnma. That structure has a formation energy of −0.439 eV per atom and 15.2 Å³ per atom, and is listed with 16 atoms in its primitive cell. On its own mesh of k-points, that structure's gap is zero in r²SCAN.", "No lower state came from starting with parallel spins."]}, "run_times": {"relaxation_and_ground_state": ["The learned potential PET-MAD, first guess at the structure, which DFT may not use (8 atoms): 13 s on 4 vCPUs (Intel Xeon).", "r²SCAN single point, 5 runs (8 atoms): from 11 s (288 k-points, light settings) to 24 s (800 k-points) on 4 vCPUs (AMD EPYC), summing to 84 s.", "r²SCAN relaxation, 2 runs (8 atoms, 6 steps): 9 s (320 k-points) and 14 s (800 k-points) on 16 vCPUs (AMD EPYC).", "r²SCAN single point with band energies (8 atoms, 432 k-points, bands at 318 k-points): 13 s on 16 vCPUs (AMD EPYC).", "Together these used 16 vCPU-minutes."]}}